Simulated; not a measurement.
{"formula": "Sr2YGaS5", "space_group": "Cmc2_1", "property": "orbital make-up of the electronic states", "method": {"name": "r²SCAN, with Löwdin's projections of the states", "program": "our DFT code", "known_error": "In our tests on 61 crystals, our DFT code and VASP agreed within 0.05 eV on a centre and 1 point on a share nine times in ten, but another choice of orbitals often changes a share by 10 to 60% of itself, and typically moves a centre by 0.1 eV, or by 0.3 for an early metal's d and 0.7 for a metal's p."}, "notes": ["Our DFT code projects the states on free atoms' orbitals, made orthogonal by Löwdin's method, and our own script averages over energy, so counts and shares are approximate.", "A shell's centre is the mean energy of the middle 80% of its filled states, over all its element's atoms, and its marks are the means around their 10% and 90% points. Its count includes its share of the bonds, so a formally empty shell has one too.", "Energies are from the valence-band top, and states are counted down to −17 eV. A shell may have gaps between its marks, so its centre is a mean and needn't be a level. Weight in a distant band can pull a mark far out, and the centre too.", "The shares of the highest filled and the lowest empty state are means over any states that are degenerate with them. Those within 0.3 eV can differ, since a flatter band nearby can outweigh that state.", "The rest of the states lies in shells that aren't named, such as most elements' outer s, or in no orbital, as between the atoms. Most metals' empty p shells aren't projected on, so their neighbours' counts and shares take in part of that weight.", "The empty d shell of Sr is projected on for the shares, and not for the counts.", "The d shells of Sr and Y are wide enough to take in part of the neighbours' states, so their weight in the filled states can be too high.", "The remaining notes are on the crystal's structure and ground state.", "The gap in r²SCAN is typically 20 to 30% too narrow, by our tests."], "structure": {"cell": {"a": 3.94, "b": 17.787, "c": 12.364}, "sites": [["Sr", "4a", 0, 0.1158, 0], ["Sr", "4a", 0, 0.126, 0.3568], ["Y", "4a", 0, 0.2069, 0.6545], ["Ga", "4a", 0, 0.4439, 0.2515], ["S", "4a", 0, 0.0438, 0.6482], ["S", "4a", 0, 0.2935, 0.0069], ["S", "4a", 0, 0.319, 0.3097], ["S", "4a", 0, 0.3542, 0.6755], ["S", "4a", 0, 0.4975, 0.9094]], "relaxed_in": "r²SCAN", "starting_structure": "a calculated one from the Alexandria database"}, "values": {"filled_shells": {"Y 4d": {"electrons_per_atom": 1.8, "centre_eV": null, "lower_mark_eV": null, "upper_mark_eV": -0.9}, "Ga 4s": {"electrons_per_atom": 1.0, "centre_eV": -7.33, "lower_mark_eV": -12.8, "upper_mark_eV": -4.5}, "Ga 4p": {"electrons_per_atom": 1.7, "centre_eV": null, "lower_mark_eV": null, "upper_mark_eV": -2.0}, "S 3p": {"electrons_per_atom": 5.0, "centre_eV": -1.62, "lower_mark_eV": -3.5, "upper_mark_eV": -0.5}}, "shares_within_0.3_eV_of_the_valence_band_top_percent": {"S 3p": 93, "Sr 4d": 3, "Y 4d": 2, "the rest": 2}, "shares_within_0.3_eV_of_the_conduction_band_bottom_percent": {"Ga 4s": 35, "S 3p": 20, "Ga 4p": 19, "Sr 4d": 6, "Y 4d": 4, "the rest": 17}, "shares_of_the_highest_filled_state_percent": {"S 3p": 95, "Y 4d": 1, "Sr 4d": 1, "the rest": 2}, "shares_of_the_lowest_empty_state_percent": {"Ga 4s": 36, "Ga 4p": 18, "S 3p": 16, "Sr 4d": 5, "Y 4d": 3, "the rest": 21}}, "ground_state": {"method": "r²SCAN", "program": "our DFT code", "energy_above_hull_meV_per_atom": 19, "magnetic_order": "none"}, "notes_on_the_results": {"notes": ["Part of Y 4d lies far down, among the s bands, which pull its lower mark down to −11.3 eV, and can pull its centre too, which comes out at −3.05 eV, so neither is given as a value.", "Part of Ga 4p lies far down, among the s bands, which pull its lower mark down to −12.2 eV, and can pull its centre too, which comes out at −5.91 eV, so neither is given as a value."]}, "run_times": {"this_property": ["Our DFT code, r²SCAN single point with density of states, 2 runs (18 atoms, 147 k-points, 1,125-point k-mesh for the density of states): 98 s to 1.9 min each on 16 vCPUs (AMD EPYC).", "Of these, the runs added for the analysis of the shells (methods run: r²SCAN) used 26 vCPU-minutes.", "Of these, the runs added for the analysis of the band edges (methods run: r²SCAN) used 30 vCPU-minutes.", "A calculation may also rest on runs that weren't added for it."]}}